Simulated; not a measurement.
{"formula": "KSn2Br5", "space_group": "I4/mcm", "property": "electric field gradients and quadrupole couplings", "method": {"name": "r²SCAN+rVV10", "program": "dft", "known_error": "In our tests on 74 crystals, 83 quadrupole couplings of various elements lay typically 10% from the measured ones, and within 25% four times in five, though small ones can be far off."}, "notes": ["The gradients are for atoms at rest. Vzz is the tensor's principal value of largest size. A coupling is the size of eQVzz/h, for the isotope's tabulated quadrupole moment Q (Stone, IAEA, INDC(NDS)-0833, 2021). A site's number counts its element's sites in the structure's order.", "Spin–orbit coupling is left out, which can move the gradients at and beside Sn. In our tests it moved some heavy elements' by next to nothing, and Bi's in Bi₂Se₃ by over half.", "The remaining notes are on the crystal's structure and ground state.", "The gap of a halide in r²SCAN+rVV10 is typically 25 to 35% too narrow, by our tests."], "values": {"sites": {"K": {"Vzz_1e21_V_per_m2": 0.39, "asymmetry": 0.0, "isotope": "39K", "quadrupole_coupling_size_MHz": 0.564, "highest_NQR_line_MHz": 0.282}, "Sn": {"Vzz_1e21_V_per_m2": 12.1, "asymmetry": 0.67}, "Br1": {"Vzz_1e21_V_per_m2": -20.0, "asymmetry": 0.0, "Vzz_axis": "along c", "isotope": "79Br", "quadrupole_coupling_size_MHz": 150, "highest_NQR_line_MHz": 74.8}, "Br2": {"Vzz_1e21_V_per_m2": 17.0, "asymmetry": 0.05, "Vzz_axis": "towards a neighbouring Sn", "isotope": "79Br", "quadrupole_coupling_size_MHz": 127, "highest_NQR_line_MHz": 63.5}}}, "structure": {"cell": {"a": 8.284, "c": 14.345}, "sites": [["K", "4a", 0, 0, 0.25], ["Sn", "8h", 0.1746, 0.6746, 0], ["Br", "4c", 0, 0, 0], ["Br", "16l", 0.162, 0.662, 0.3609]], "relaxed_in": "r²SCAN+rVV10", "starting_structure": "a calculated one from the Materials Project"}, "ground_state": {"method": "r²SCAN+rVV10", "program": "dft", "energy_above_hull_meV_per_atom": 0, "magnetic_order": "none"}, "notes_on_the_results": {"notes": ["By Löwdin's projections, Br1's p orbital along the axis of Vzz holds 1.95 electrons, and the two across it 1.72 each on average; Br2's p orbital along the axis of Vzz holds 1.68 electrons, and the two across it 1.88 each on average. These counts move charge from anions to cations, so they compare only between sites with like neighbours, and to about 0.03 electron. In our tests such counts followed large changes of a gradient, but not always those of about 10%."]}, "run_times": {"this_property": ["r²SCAN+rVV10 single point with electric field gradients (16 atoms, 75 k-points): 25 s on 4 vCPUs (AMD EPYC).", "r²SCAN+rVV10 single point (16 atoms, 75 k-points): 20 s on 4 vCPUs (AMD EPYC).", "Together these used 3.0 vCPU-minutes."]}}